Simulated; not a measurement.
{"formula": "Er3Al5O12", "space_group": "Ia-3d", "property": "relaxed structure and ground state", "method": {"name": "revPBE+D3", "program": "our DFT code", "in_general": "The crystal is relaxed with density functional theory in our DFT code, a plane-wave PAW code, using revPBE+D3, with spin. That is revPBE, a GGA functional, with the D3(BJ) correction for dispersion forces. DFT starts from a learned potential's guess (PET-MAD or PET-OMat) where that lies near the starting structure, and from the starting structure too where the guess goes far. A few collinear magnetic orders are tried wherever a moment survives, and the relaxation keeps the starting symmetry unless such an order lowers it. All this is at 0 K, for perfectly ordered crystals, without zero-point energy, spin–orbit coupling or a Hubbard U.", "caveats": ["Holding 4f in the core can leave false steps in formation energy against La and Lu, which keep it in the valence. We haven't measured them in revPBE+D3. A frozen 4f shell overstates the lanthanides' contraction. In our r²SCAN tests against measured cells, insulators' volumes were typically 2% too large with Pr or Nd and 1 to 2% too small with Dy to Tm, against 0.5% too large with Y, La or Lu.", "Our PAW files hold the 4f electrons of Er in the core, as those of a trivalent ion, so its 4f moments and levels are left out unless a method treats that shell by name."]}, "notes": ["Er is calculated as trivalent, with its 4f electrons held in the core, so their moment and levels are left out. Its PAW file is pslibrary's, regenerated by Quantum ESPRESSO 7.5's atomic code with an added f projector that was set by agreement with VASP.", "Holding 4f in the core can leave false steps in formation energy against La and Lu, which keep it in the valence. We haven't measured them in revPBE+D3. A frozen 4f shell overstates the lanthanides' contraction. In our r²SCAN tests against measured cells, insulators' volumes were typically 2% too large with Pr or Nd and 1 to 2% too small with Dy to Tm, against 0.5% too large with Y, La or Lu."], "structure": {"cell": {"a": 11.97}, "sites": [["Er", "24c", 0.125, 0, 0.25], ["Al", "16a", 0, 0, 0], ["Al", "24d", 0.375, 0, 0.25], ["O", "96h", 0.0301, 0.0524, 0.6492]], "relaxed_in": "revPBE+D3", "starting_structure": "a measured one from the Crystallography Open Database", "before_relaxation": {"space_group": "Ia-3d", "cell": {"a": 11.983}, "sites": [["Er", "24c", 0.125, 0, 0.25], ["Al", "16a", 0, 0, 0], ["Al", "24d", 0.375, 0, 0.25], ["O", "96h", 0.0303, 0.051, 0.649]]}}, "values": {"volume_Å3_per_atom": 10.72, "density_g_per_cm3": 6.42, "formation_energy_eV_per_atom": -3.266, "band_gap_eV": 4.88, "least_direct_gap_eV": 4.88, "magnetic_order_without_4f_moments": "none"}, "measured": ["Measured at 295 K: a = 11.983 Å (Dobrzycki et al., Inorganic Chemistry, 2004; COD 4312132). The relaxed volume is 0.3% smaller. In the measured cell, the relaxed fractional coordinates put every atom within 0.02 Å of its measured place."], "notes_on_the_results": {"notes": ["Relaxed Er₃Al₅O₁₂: space group Ia-3d, 80 atoms in the primitive cell, 10.72 Å³ per atom, 6.42 g/cm³", "Neighbours: Er has 8 O (4 at 2.30 and 4 at 2.41 Å). Al1 has 6 O at 1.93 Å [AlO₆ octahedron, angles 86 to 94°]. Al2 has 4 O at 1.77 Å [AlO₄ tetrahedron, angles 100 to 114°]. O has 2 Al at 1.77 and 1.93 Å (130° apart) and 2 Er at 2.30 and 2.41 Å. The shortest Er–Al distance is 2.99 Å, Al–Al 3.35 Å and Er–Er 3.67 Å.", "Formation energy: −3.266 eV per atom, from hcp Er (space group P6_3/mmc), fcc Al (space group Fm-3m) and O₂ molecules.", "Magnetism: no moments survive from a start with parallel spins. Er's 4f moment is left out, since its 4f electrons are held in the core.", "Band gap (revPBE+D3): 4.88 eV, direct, at Γ."]}, "run_times": {"this_calculation": ["The learned potential PET-OMat, first guess at the structure, which DFT may not use (80 atoms): 11 s on 4 vCPUs (Intel Xeon).", "Our DFT code, revPBE+D3 single point, 2 runs (80 atoms): 19 s (4×4×4 k-mesh) and 23 s (3×3×3 k-mesh, spin-polarised) on 16 vCPUs (Intel Xeon).", "Our DFT code, revPBE+D3 relaxation (80 atoms, 3×3×3 k-mesh, 5 steps): 61 s on 16 vCPUs (Intel Xeon).", "Our DFT code, revPBE+D3 single point with band energies, 3 runs (80 atoms, 3×3×3 k-mesh): from 10 s (bands at 2 k-points) to 18 s (bands at 8 k-points) on 16 vCPUs (AMD EPYC), summing to 42 s.", "s-dftd3, D3 dispersion energies at several volumes (80 atoms): 1 s on 4 vCPUs (AMD EPYC).", "Together these used 39 vCPU-minutes."]}}